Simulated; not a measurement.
{"title": "Ti dissolved in orthorhombic MoN", "series": ["Guests in orthorhombic MoN, between the sites", "Guests in orthorhombic MoN, on the Mo site", "Ti in conducting nitrides, between the sites", "Ti in conducting nitrides, on a metal's site"], "method": "Plane-wave PAW DFT in our DFT code, in a neutral periodic cell of the ideal crystal, of fixed size, at 0 K, with no zero-point energy or spin–orbit coupling. The learned potential PET-OMat-S 1.0 proposed starting structures, and gives none of the values. r²SCAN relaxed them with quicker settings: a 2×2×2 k-mesh, a smearing of 0.2 eV, coarser grids, larger cores for a host's late metals, and plane waves that fade out around 390 eV. r²SCAN's energies are single points at those structures, on a 7×7×6 mesh (interpolated from a coarser one) with that cutoff at 510 eV and a search for lower electronic and magnetic states, and are extrapolated from a smearing of 0.1 eV to none. PBEsol, RPBE and optB86b-vdW gave single points on the coarse mesh, with spin only where r²SCAN has moments and with those structures stretched to each one's own lattice, and take r²SCAN's correction for the mesh.", "definitions": "A solution energy is that of putting one guest atom in the crystal, and is positive where that costs energy. The guest comes from hexagonal close-packed Ti. A removed host atom goes to a reservoir at either of two limits. Each is where the host meets that pure element (body-centred cubic Mo; N₂ gas) or, if that comes first, where the other element's vacancies cost nothing. Each method has its own limits, which are named as in r²SCAN. These are outer bounds, which ignore antisites, the host's other compounds and any that the guest would form. A relaxation volume is by how much the defect would swell the crystal at a fixed shape (which the bulk modulus also assumes), from the cell's pressure. The strain energy is roughly what that swelling would take off the solution energy, and hasn't been taken off. A route's highest saddle includes the making of any vacancy, and so is its activation energy in equilibrium, along its easiest direction. Routes and sites that aren't listed aren't compared, and may be lower.", "known_errors": "These solution energies haven't been checked against measurements. Interstitials' barriers in compounds haven't been checked against measurements. In compounds, activation energies were on average 51% off the measured ones, and 9 of 10 were too high. That misses our mark for the values. In tests, a final mesh 1.6 times as dense moved 9 solution energies by 0.03 eV on average (0.9% of their size, and 0.06 eV at most). Cells of twice the size moved 15 solution energies by 0.05 eV on average (1.4% of their size, and 0.19 eV at most). VASP in our DFT code's place moved 9 solution energies by 0.01 eV on average (0.3% of their size, and 0.03 eV at most).", "doubts": ["Some of these results are doubtful; see the notes after them."], "host": {"name": "orthorhombic MoN", "structure": "MnP type, a distortion of the NiAs stacking, as a model of the hexagonal δ phase, which is unstable at 0 K in r²SCAN", "space_group": "Pnma (62)", "r²SCAN lattice constants, Å": [5.619, 2.854, 5.016], "r²SCAN bulk modulus, GPa": 355, "supercell": "96 sites, at least 10.24 Å from their images", "formation energy, eV per atom": {"r²SCAN": -0.51, "PBEsol": -0.61, "RPBE": -0.22, "optB86b-vdW": -0.59}, "r²SCAN mean Bader charges, e": {"Mo": 1.48, "N": -1.48}, "r²SCAN chemical potentials, in eV from the pure elements'": {"Mo-rich": {"Mo": 0.0, "N": -1.03}, "N-rich": {"Mo": -1.03, "N": 0.0}}}, "sites": {"on the Mo site": {"solution energy, eV": {"against pure Mo": {"r²SCAN": -2.46, "PBEsol": -2.41, "RPBE": -2.32, "optB86b-vdW": -2.42}, "Mo-rich": {"r²SCAN": -2.46, "PBEsol": -2.41, "RPBE": -2.32, "optB86b-vdW": -2.42}, "N-rich": {"r²SCAN": -3.49, "PBEsol": -3.48, "RPBE": -2.76, "optB86b-vdW": -3.49}}, "agreement": "r²SCAN, PBEsol, RPBE and optB86b-vdW put its value against pure Mo from -2.46 to -2.32 eV, a spread of 6% of r²SCAN's value.", "in r²SCAN": {"guest's nearest atoms' distances, Å": {"N": [2.12, 2.13, 2.15, 2.15, 2.15, 2.22], "Mo": [2.65, 2.66]}, "guest's Bader charge, e": 1.73, "guest's Bader volume, Å³": 7.7, "guest's moment, μB": 0.0, "relaxation volume, Å³": -1.1, "those distances in the perfect crystal, Å": {"N": [2.15, 2.18, 2.18, 2.18, 2.18, 2.22], "Mo": [2.65, 2.65]}, "guest's distance from the site, Å": 0.03, "largest move of a host atom, Å": 0.08, "strain energy of the fixed cell, eV": 0.0, "atoms around the guest (x y z from it, Å)": "N 1.50 0.00 1.50; N 1.29 1.40 -0.96; N -1.44 -1.42 0.72; N 1.33 -1.41 -0.94; N -1.46 1.41 0.71; N -1.33 -0.01 -1.77; Mo 0.03 1.37 2.27; Mo 0.03 -1.38 2.27; Mo -2.79 -0.03 -0.26; Mo 2.79 0.03 -0.25; Mo 0.01 2.90 0.04; Mo 0.01 -2.92 0.04; Mo 0.03 -1.37 -2.74; Mo 0.02 1.36 -2.76; N -1.32 0.01 3.24"}}, "added, as an interstitial": {"solution energy, eV": {"r²SCAN": 5.53, "PBEsol": 5.58, "RPBE": 5.23, "optB86b-vdW": 5.38}, "agreement": "r²SCAN, PBEsol, RPBE and optB86b-vdW put it from 5.23 to 5.58 eV, a spread of 6% of r²SCAN's value.", "in r²SCAN": {"form": "The guest lies off the sites, 1.57 Å from the nearest.", "guest's nearest atoms' distances, Å": {"N": [1.89, 1.97, 1.97, 2.15], "Mo": [2.3, 2.3, 2.45]}, "guest's Bader charge, e": 1.33, "guest's Bader volume, Å³": 7.0, "guest's moment, μB": 0.0, "relaxation volume, Å³": 18.7, "atoms around the guest (x y z from it, Å)": "N -0.91 0.02 1.65; N -0.45 -1.52 -1.17; N -0.39 1.57 -1.12; N 2.13 0.01 -0.25; Mo 1.10 -1.81 0.88; Mo 1.07 1.87 0.82; Mo 1.00 -0.01 -2.23; Mo -1.92 -1.57 0.58; Mo -1.93 1.60 0.59; Mo -1.92 0.04 -1.78; Mo 0.88 0.09 2.97; N -0.55 -2.88 1.54; N -0.57 2.92 1.54; N -3.36 0.03 -0.21", "strain energy of the fixed cell, eV": 0.4}}}, "compared": {"Mo-rich": {"lowest of these sites": {"r²SCAN": "Mo site", "PBEsol": "Mo site", "RPBE": "Mo site", "optB86b-vdW": "Mo site"}, "each route's highest saddle over the guest on its lowest site, eV": {"as an interstitial": {"r²SCAN": 9.74, "PBEsol": 9.44, "RPBE": 8.98, "optB86b-vdW": 9.27}, "by Mo vacancies": {"r²SCAN": 3.6, "PBEsol": 4.09, "RPBE": 3.13, "optB86b-vdW": 3.94}}, "lowest of these routes": {"r²SCAN": "by Mo vacancies", "PBEsol": "by Mo vacancies", "RPBE": "by Mo vacancies", "optB86b-vdW": "by Mo vacancies"}}, "N-rich": {"lowest of these sites": {"r²SCAN": "Mo site", "PBEsol": "Mo site", "RPBE": "Mo site", "optB86b-vdW": "Mo site"}, "each route's highest saddle over the guest on its lowest site, or in a pair with a vacancy where that lies lower, eV": {"as an interstitial": {"r²SCAN": 10.94, "PBEsol": 10.6, "RPBE": 9.47, "optB86b-vdW": 10.44}, "by Mo vacancies": {"r²SCAN": 2.74, "PBEsol": 3.1, "RPBE": 2.74, "optB86b-vdW": 2.96}}, "such a pair's depth under the lowest site, with its vacancy paid for and with no clusters, eV": {"on Mo sites": {"r²SCAN": 0.17, "PBEsol": 0.08, "RPBE": 0.05, "optB86b-vdW": 0.1}}, "lowest of these routes": {"r²SCAN": "by Mo vacancies", "PBEsol": "by Mo vacancies", "RPBE": "by Mo vacancies", "optB86b-vdW": "by Mo vacancies"}}}, "notes_on_the_results": {"doubts": ["With the quicker settings the perfect supercell distorts by itself, and gains 0.07 eV. Its defects may distort it differently, so their energies are uncertain by about that much.", "The route as an interstitial has doubts, which its own record lists.", "The route by Mo vacancies has doubts, which its own record lists."]}, "run_times": ["r²SCAN relaxation of the perfect supercell, in our DFT code (96 atoms): 48 s on 16 vCPUs (AMD EPYC).", "r²SCAN single points at the full cutoff, on the fine mesh with a search for lower electronic states, and on the coarse mesh, in our DFT code, 6 runs (96 to 97 atoms): 530 to 2,191 s each on 16 vCPUs (AMD EPYC, Intel Xeon).", "single points in PBEsol, RPBE, optB86b-vdW, in our DFT code, 3 runs (96 to 97 atoms): 63 to 481 s each on 8 vCPUs (AMD EPYC).", "relaxations of a reference crystal or molecule in each functional, in our DFT code, 8 runs (1 to 8 atoms): 6 to 66 s each on 8 vCPUs (AMD EPYC).", "a search for single sites' forms with the learned potential PET-OMat-S 1.0, which only proposes structures (96 atoms): 41 s on 4 vCPUs (Intel Xeon).", "r²SCAN relaxations of one site, in our DFT code (96 atoms): 109 s on 8 vCPUs (AMD EPYC).", "a search for forms and paths with the learned potential PET-OMat-S 1.0, which only proposes structures (97 atoms): 776 s on 8 vCPUs (Intel Xeon).", "a stretch of the search for the lowest path, which is many r²SCAN relaxations and elastic bands, in our DFT code, 4 runs (97 atoms): 1,624 to 3,126 s each on 16 vCPUs (AMD EPYC, Intel Xeon).", "single points in HSE06, in our DFT code (97 atoms): 37 s on one H100."]}